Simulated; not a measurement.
{"formula": "K6Na2MnW6O24·12H2O", "space_group": "R-3m", "property": "magnetic ordering temperature, exchange couplings and magnons", "method": {"name": "r²SCAN+U (U = 1.7 eV on Mn and 3 eV on W) fit to collinear orders' energies, with a classical Monte Carlo", "program": "The DFT code and UppASD 6.0.2", "known_error": "On oxides and fluorides with a U it was mostly too low, and came within a quarter of the measured ordering temperature for 7 of 9 in our first test but only 1 of 11 in a second, where it gave 0.1 to 2 times the measured one, and it was far too high for a ferromagnetic iodide."}, "notes": ["These values belong to the calculated collinear order, which may well not be the real one, and another order would have others.", "The couplings are from the energies of collinear orders, with the relaxed crystal held. 6 runs were made, in cells of up to 150 atoms. The k-meshes have 6 to 9 points.", "The values leave out spin–orbit coupling.", "The remaining notes are on the crystal's structure and ground state.", "In our tests on oxides, the gap in r²SCAN with a U missed measured ones by 0.5 eV on average, and was about as often too wide as too narrow.", "r²SCAN+U can choose the wrong magnetic order, or give one to a crystal that really has none."], "caution": "Some of these results are doubtful; see the notes after them.", "structure": {"cell": {"a": 13.043, "c": 18.267}, "sites": [["K", "18h", 0.1443, 0.8557, 0.1882], ["Na", "6c", 0, 0, 0.2661], ["Mn", "3a", 0, 0, 0], ["W", "18f", 0.2449, 0, 0], ["O", "18h", 0.0746, 0.9254, 0.0517], ["O", "18h", 0.0904, 0.9096, 0.33], ["O", "18h", 0.0884, 0.9116, 0.804], ["O", "18h", 0.1447, 0.8553, 0.945], ["O", "36i", 0.0226, 0.3895, 0.2656], ["H", "18h", 0.0985, 0.9015, 0.8556], ["H", "18h", 0.1261, 0.8739, 0.7774], ["H", "36i", 0.0442, 0.2077, 0.3575]], "relaxed_in": "r²SCAN+U (U = 1.7 eV on Mn and 3 eV on W)", "starting_structure": "a measured one from the Crystallography Open Database"}, "values": {"curie_temperature_K": null}, "ground_state": {"method": "r²SCAN+U", "program": "dft", "energy_above_hull_meV_per_atom": 0, "magnetic_order": "ferromagnetic", "kind_of_order_is_decided_in_this_method": false}, "notes_on_the_results": {"notes": ["The fit is too poor for any of the figures below to be given as a value. Such a misfit comes from couplings of more than two spins, from orbitals that are filled differently in different orders, or from longer couplings than could be fitted.", "They are fitted to E = −Σ J e·e over pairs of unit vectors, so a positive J favours parallel spins. There is 1 coupling, out to 9.7 Å, which takes in those of longer bonds. The fit misses the energies by 0.00 meV per spin, where those energies span 0.00 meV per spin. The spins are Mn 3.0 μB, by the orders' net moments.", "No coupling reaches 0.01 meV, so its spins are as good as free, and there are no values.", "The remaining notes are on the crystal's structure and ground state.", "The magnetic order is undecided, since the lowest states are too close to rank with confidence. The spins lie 9.7 Å or more apart and hardly couple, so they would be paramagnetic at all but the lowest temperatures."]}, "run_times": {"this_property": ["r²SCAN+U single point, 6 runs (150 atoms, spin-polarised): from 34 s to 57 s (both of those: 9 k-points) on 16 vCPUs (AMD EPYC), summing to 4.4 min."]}}